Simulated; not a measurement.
{"material": "Rh₂P on 6H-SiC(000-1)", "family": "contacts to silicon carbide", "design": {"semiconductor": "6H-SiC", "face": "(000-1)", "contact": "Rh2P"}, "name": "Rh₂P on 6H-SiC(000-1)", "semiconductor": "6H-SiC", "semiconductor_face": "(000-1)", "contact": "Rh2P", "contact_structure": "relaxed from COD 1539071", "contact_space_group": "Fm-3m", "spin": "none, so any magnetic order is left out", "terminating_element": null, "segregated_element": null, "method": "Periodic cells of alternating semiconductor and contact, each with two interfaces and its own orientation of the contact, which takes the strain. The learned potential PET-MAD chose each cell's endings and arrangement. Our DFT code then relaxed all but the semiconductor's middle in r²SCAN (PAW, 480 eV). A barrier joins r²SCAN's Fermi level to the bulk's HSE06 band edges through the electrostatic potential in that middle, with spin–orbit coupling in the valence edge. It is the named face's, and the interface energy is the mean of that face's and the opposite one's. The interface energy is against the bulk semiconductor and the strained contact, whose strain energy is the learned potential's, at the chemical potentials given, which are in the middle of any range that is left free, and against the pure element for any added atoms. That with no reservoir has each cell at the potentials that favour it least, of those that the two crystals allow. A relaxation has settled once its forces are under 0.12 eV/Å and the next step promises under 0.03 eV, or once they are under 0.35 eV/Å and two steps have gained under 0.03 eV.", "check_against_measurements": {"summary": "This method failed its comparison with measurements on such contacts. Against 8 published barriers of cleanly laid or reacted contacts on bare 6H-SiC, it was 0.39 eV off (root mean square), and 0.18 eV too high on average. Seven more, on oxygen-covered 3C-SiC, were 0.71 eV too low. Over all 15, the difference between two contacts was 0.51 eV off, which is worse than the 0.41 eV of predicting none, and had the right sign in only 12 of 23 pairs that differ by 0.2 eV or more. Most compounds, and interface energies, are unchecked. The calculated gaps are 0.11 to 0.14 eV under the measured ones in Hara's thesis (Kyoto University). So these values are this method's, and aren't known to be a real contact's.", "properties": {}}, "notes": ["on this polar face the barrier is rough, as the potential's slope in the semiconductor's middle is followed in a straight line to the face", "every interface is clean and at 0 K; the search lets the outer 3 to 4 Å of each crystal mix, which for a reactive metal can take up most or all of the contact, as that may be only 11 Å thick", "the search is short and can miss the lowest arrangement, and the barriers have no image lowering or band bending", "the k-mesh is shifted to leave out the zone's centre, so states at a band's very edge aren't sampled; a negative barrier means that the Fermi level lies in the band, and its size is rough", "VASP supplied the band edges' small steps from the k-mesh to the true extrema, and the spin–orbit shift", "the search could add or remove outer atoms, so the element that meets the contact needn't be the one that usually ends this face"], "caution": "Some of these results are doubtful; see the notes after them.", "electron_barrier_eV": 0.74, "hole_barrier_eV": 2.17, "hse06_band_gap_eV": 2.91, "interface_energy_J_per_m2": 1.46, "interface_energy_with_no_reservoir_J_per_m2": 2.3, "values_are": "means over the cells", "cells_without_a_result": 0, "barrier_standard_error_eV": 0.16, "barrier_standard_error_is": "from the 0.27 eV by which such a contact's cells usually scatter", "chemical_potentials_against_the_elements_eV": {"Si": -0.36, "C": -0.36, "Rh": -0.63, "P": -1.27}, "cells": [{"contact_face": "(100)", "contact_strains_percent": [0.6, -3.2], "area_angstrom2": 73.8, "formula": "C72P20Rh48Si81", "electron_barrier_eV": 0.66, "hole_barrier_eV": 2.25, "interface_energy_J_per_m2": 1.39, "rough_electron_barrier_at_the_opposite_face_eV": 0.6, "k_mesh": [6, 2, 1], "largest_force_eV_per_angstrom": 0.115, "relaxation_settled": true, "thickest_mixed_layer_angstrom": 0.0, "contact_atoms": 68, "contact_atoms_over_3.6_angstrom_from_the_semiconductors": 41, "structure_from_the_learned_potential": {"lattice_angstrom": [[4.615, 2.664, 0.0], [-9.23, 10.658, 0.0], [1.692, -2.935, 34.614]], "species": ["Rh", "Rh", "Rh", "Rh", "Rh", "Rh", "Rh", "Rh", "Rh", "Rh", "P", "P", "P", "P", "P", "Rh", "Rh", "Rh", "Rh", "Rh", "Rh", "Rh", "Rh", "Rh", "Si", "Si", "Si", "Si", "Si", "Si", "Si", "Si", "Si", "C", "C", "C", "C", "C", "C", "C", "C", "C", "Si", "Si", "Si", "Si", "Si", "Si", "Si", "Si", "Si", "C", "C", "C", "C", "C", "C", "C", "C", "C", "Si", "Si", "Si", "Si", "Si", "Si", "Si", "Si", "Si", "C", "C", "C", "C", "C", "C", "C", "C", "C", "Si", "Si", "Si", "Si", "Si", "Si", "Si", "Si", "Si", "C", "C", "C", "C", "C", "C", "C", "C", "C", "Si", "Si", "Si", "Si", "Si", "Si", "Si", "Si", "Si", "C", "C", "C", "C", "C", "C", "C", "C", "C", "Si", "Si", "Si", "Si", "Si", "Si", "Si", "Si", "Si", "C", "C", "C", "C", "C", "C", "C", "C", "C", "Si", "Si", "Si", "Si", "Si", "Si", "Si", "Si", "Si", "C", "C", "C", "C", "C", "C", "C", "C", "C", "Si", "Si", "Si", "Si", "Si", "Si", "Si", "Si", "Si", "C", "C", "C", "C", "C", "C", "C", "C", "C", "Si", "Si", "Si", "Si", "Si", "Si", "Si", "Si", "Si", "Rh", "Rh", "Rh", "Rh", "Rh", "Rh", "Rh", "Rh", "Rh", "P", "P", "P", "P", "P", "Rh", "Rh", "Rh", "Rh", "Rh", "Rh", "Rh", "Rh", "Rh", "Rh", "P", "P", "P", "P", "P", "Rh", "Rh", "Rh", "Rh", "Rh", "Rh", "Rh", "Rh", "Rh", "Rh", "P", "P", "P", "P", "P"], "cartesian_positions_angstrom": [[0.346, 2.861, -15.098], [2.652, 4.192, -15.102], [-1.054, 5.245, -15.086], [-5.213, 12.448, -15.088], [-6.095, 8.773, -14.992], [-4.676, 6.327, -14.978], [-7.536, 11.145, -15.004], [-3.345, 3.887, -14.974], [-3.792, 10.084, -14.876], [-2.39, 7.663, -14.869], [-1.829, 9.606, -13.727], [-2.888, 5.724, -13.633], [-5.724, 10.622, -13.645], [-0.2, 0.936, -13.666], [0.712, 4.684, -13.66], [-0.379, 2.805, -12.442], [2.245, 3.591, -12.444], [-0.982, 5.719, -12.39], [-4.773, 12.267, -12.389], [-7.448, 11.453, -12.239], [-3.028, 3.81, -12.218], [-6.199, 8.826, -12.178], [-4.683, 6.205, -12.17], [-3.118, 8.856, -12.051], [-0.001, 7.054, -10.439], [-7.736, 9.799, -10.446], [-4.649, 9.778, -10.413], [-3.088, 7.073, -10.406], [3.091, 1.863, -10.414], [-1.457, 4.419, -10.408], [-1.585, 9.744, -10.35], [-0.025, 1.852, -10.356], [1.591, 4.384, -10.357], [-4.628, 11.54, -9.805], [-1.553, 6.213, -9.794], [-4.636, 6.184, -9.802], [-6.193, 8.882, -9.807], [1.534, 0.929, -9.814], [-3.045, 3.53, -9.81], [-3.126, 8.855, -9.751], [3.123, 3.57, -9.666], [0.037, 3.587, -9.667], [-4.616, 11.549, -7.884], [-1.539, 6.216, -7.879], [-6.169, 8.882, -7.882], [-4.624, 6.206, -7.88], [-7.685, 11.557, -7.883], [-3.064, 3.554, -7.882], [-3.097, 8.871, -7.862], [3.092, 3.558, -7.81], [0.012, 3.565, -7.81], [-3.081, 5.332, -7.274], [-6.152, 10.655, -7.277], [-3.084, 10.652, -7.271], [-1.548, 7.992, -7.268], [-4.634, 7.984, -7.273], [-9.207, 10.652, -7.248], [0.006, 5.353, -7.247], [-1.538, 2.677, -7.225], [1.549, 2.659, -7.225], [-6.153, 10.659, -5.357], [-4.623, 7.989, -5.355], [-3.079, 10.657, -5.355], [-3.076, 5.33, -5.356], [-1.541, 7.992, -5.354], [-1.538, 2.672, -5.333], [0.004, 5.34, -5.345], [0.011, -0.002, -5.345], [1.545, 2.662, -5.333], [1.544, 0.884, -4.718], [-6.156, 8.882, -4.732], [-4.614, 11.541, -4.728], [-4.617, 6.215, -4.732], [-3.082, 8.879, -4.734], [1.538, 6.225, -4.718], [-1.541, 6.22, -4.727], [3.086, 3.554, -4.72], [0.005, 3.56, -4.72], [1.538, 0.888, -2.831], [-6.153, 8.882, -2.831], [-4.615, 11.546, -2.831], [-4.615, 6.217, -2.831], [-3.077, 8.882, -2.831], [1.538, 6.217, -2.831], [-1.538, 6.217, -2.831], [3.077, 3.553, -2.831], [0.0, 3.553, -2.831], [0.0, 1.776, -2.204], [-7.692, 9.77, -2.204], [-6.153, 12.434, -2.204], [-1.538, 9.77, -2.204], [-4.615, 9.77, -2.204], [0.0, 7.105, -2.204], [-3.077, 7.105, -2.204], [1.538, 4.441, -2.204], [-1.538, 4.441, -2.204], [0.0, 1.776, -0.317], [-7.692, 9.77, -0.317], [-6.153, 12.434, -0.317], [-1.538, 9.77, -0.317], [-4.615, 9.77, -0.317], [0.0, 7.105, -0.317], [-3.077, 7.105, -0.317], [1.538, 4.441, -0.317], [-1.538, 4.441, -0.317], [-6.153, 10.658, 0.307], [-4.615, 7.993, 0.307], [-3.077, 10.658, 0.307], [-3.077, 5.329, 0.307], [-1.538, 7.993, 0.307], [-1.538, 2.664, 0.307], [0.0, 5.329, 0.307], [0.0, 0.0, 0.307], [1.538, 2.664, 0.307], [-6.153, 10.658, 2.2], [-4.615, 7.993, 2.2], [-3.077, 10.658, 2.2], [-3.077, 5.329, 2.2], [-1.538, 7.993, 2.2], [-1.538, 2.664, 2.2], [0.0, 5.329, 2.2], [0.0, 0.0, 2.2], [1.538, 2.664, 2.2], [0.0, 1.776, 2.831], [-7.692, 9.77, 2.831], [-6.153, 12.434, 2.831], [-1.538, 9.77, 2.831], [-4.615, 9.77, 2.831], [0.0, 7.105, 2.831], [-3.077, 7.105, 2.831], [1.538, 4.441, 2.831], [-1.538, 4.441, 2.831], [-0.006, 1.77, 4.724], [-7.695, 9.77, 4.71], [-6.163, 12.432, 4.711], [-1.531, 9.766, 4.705], [-4.614, 9.774, 4.704], [0.006, 7.1, 4.71], [-3.074, 7.104, 4.708], [1.536, 4.436, 4.717], [-1.536, 4.442, 4.718], [1.538, 0.88, 5.364], [-6.15, 8.879, 5.332], [-4.623, 11.549, 5.342], [-4.607, 6.207, 5.348], [-3.073, 8.883, 5.334], [1.543, 6.216, 5.353], [-1.537, 6.227, 5.357], [3.065, 3.542, 5.357], [-0.004, 3.551, 5.363], [-6.148, 8.874, 7.195], [-3.071, 8.893, 7.2], [-4.633, 11.56, 7.216], [-3.059, 3.547, 7.23], [-4.595, 6.2, 7.223], [-1.534, 6.248, 7.237], [3.054, 3.529, 7.241], [-0.009, 3.539, 7.249], [-7.699, 11.531, 7.252], [-4.599, 7.978, 7.811], [-3.087, 10.674, 7.81], [0.001, 5.35, 7.853], [-1.552, 2.637, 7.867], [4.6, 2.661, 7.872], [-6.136, 10.623, 7.874], [-3.041, 5.322, 7.884], [1.514, 2.642, 7.904], [-1.542, 8.041, 7.891], [-4.608, 7.869, 9.653], [-3.202, 10.738, 9.651], [-0.033, 5.489, 9.704], [-1.412, 2.444, 9.738], [-0.029, 0.301, 9.751], [-2.867, 5.274, 9.762], [-5.966, 10.469, 9.752], [1.22, 2.464, 9.791], [-1.588, 8.274, 9.787], [-0.22, 3.823, 11.187], [1.61, 6.099, 11.21], [-4.577, 11.783, 11.181], [-1.451, 6.519, 11.221], [-3.381, 9.055, 11.204], [-6.169, 8.532, 11.198], [-4.363, 6.201, 11.245], [-7.379, 11.353, 11.28], [2.685, 3.429, 11.313], [0.065, 0.429, 12.717], [-5.36, 10.084, 12.75], [-2.613, 5.241, 12.809], [-1.626, 8.972, 12.777], [1.191, 4.26, 12.919], [0.648, 2.312, 13.994], [-0.719, 4.74, 14.084], [-2.084, 7.122, 14.072], [-3.506, 9.503, 14.023], [-5.822, 8.196, 14.032], [-7.215, 10.597, 14.01], [-4.89, 11.912, 14.025], [-4.413, 5.817, 14.093], [1.596, 6.093, 14.145], [2.972, 3.654, 14.147], [-3.033, 11.38, 15.415], [-3.955, 7.668, 15.468], [-1.16, 2.882, 15.504], [2.478, 1.768, 15.441], [-0.265, 6.611, 15.523], [-4.405, 5.804, 16.874], [-0.706, 4.743, 16.894], [-7.197, 10.572, 16.772], [-3.497, 9.526, 16.792], [2.959, 3.66, 16.868], [-5.807, 8.186, 16.824], [-2.105, 7.135, 16.883], [0.662, 2.327, 16.808], [-4.891, 11.916, 16.764], [1.602, 6.079, 16.896], [-5.352, 10.061, 18.16], [-1.658, 8.997, 18.229], [1.126, 4.194, 18.248], [0.191, 0.447, 18.173], [-2.525, 5.291, 18.284]]}, "structure_relaxed_in_r2scan": {"lattice_angstrom": [[4.615, 2.664, 0.0], [-9.23, 10.658, 0.0], [1.726, -2.885, 34.63]], "species": ["Rh", "Rh", "Rh", "Rh", "Rh", "Rh", "Rh", "Rh", "Rh", "Rh", "P", "P", "P", "P", "P", "Rh", "Rh", "Rh", "Rh", "Rh", "Rh", "Rh", "Rh", "Rh", "Si", "Si", "Si", "Si", "Si", "Si", "Si", "Si", "Si", "C", "C", "C", "C", "C", "C", "C", "C", "C", "Si", "Si", "Si", "Si", "Si", "Si", "Si", "Si", "Si", "C", "C", "C", "C", "C", "C", "C", "C", "C", "Si", "Si", "Si", "Si", "Si", "Si", "Si", "Si", "Si", "C", "C", "C", "C", "C", "C", "C", "C", "C", "Si", "Si", "Si", "Si", "Si", "Si", "Si", "Si", "Si", "C", "C", "C", "C", "C", "C", "C", "C", "C", "Si", "Si", "Si", "Si", "Si", "Si", "Si", "Si", "Si", "C", "C", "C", "C", "C", "C", "C", "C", "C", "Si", "Si", "Si", "Si", "Si", "Si", "Si", "Si", "Si", "C", "C", "C", "C", "C", "C", "C", "C", "C", "Si", "Si", "Si", "Si", "Si", "Si", "Si", "Si", "Si", "C", "C", "C", "C", "C", "C", "C", "C", "C", "Si", "Si", "Si", "Si", "Si", "Si", "Si", "Si", "Si", "C", "C", "C", "C", "C", "C", "C", "C", "C", "Si", "Si", "Si", "Si", "Si", "Si", "Si", "Si", "Si", "Rh", "Rh", "Rh", "Rh", "Rh", "Rh", "Rh", "Rh", "Rh", "P", "P", "P", "P", "P", "Rh", "Rh", "Rh", "Rh", "Rh", "Rh", "Rh", "Rh", "Rh", "Rh", "P", "P", "P", "P", "P", "Rh", "Rh", "Rh", "Rh", "Rh", "Rh", "Rh", "Rh", "Rh", "Rh", "P", "P", "P", "P", "P"], "cartesian_positions_angstrom": [[0.342, 2.837, -15.084], [2.638, 4.18, -15.09], [-1.121, 5.186, -15.058], [-5.28, 12.404, -15.067], [-6.129, 8.735, -14.988], [-4.72, 6.294, -14.967], [-7.602, 11.083, -15.009], [-3.427, 3.836, -14.954], [-3.83, 10.046, -14.844], [-2.434, 7.628, -14.82], [-1.857, 9.582, -13.717], [-2.935, 5.679, -13.628], [-5.772, 10.586, -13.652], [-0.232, 0.881, -13.612], [0.656, 4.657, -13.598], [-0.467, 2.794, -12.475], [2.206, 3.498, -12.475], [-1.011, 5.764, -12.382], [-4.746, 12.201, -12.378], [-7.436, 11.41, -12.273], [-3.048, 3.822, -12.224], [-6.17, 8.808, -12.154], [-4.676, 6.229, -12.142], [-3.086, 8.871, -11.973], [0.011, 7.05, -10.447], [-7.73, 9.82, -10.457], [-4.638, 9.78, -10.399], [-3.084, 7.082, -10.39], [3.081, 1.88, -10.442], [-1.443, 4.415, -10.432], [-1.57, 9.755, -10.326], [-0.022, 1.876, -10.373], [1.616, 4.372, -10.378], [-4.63, 11.547, -9.804], [-1.553, 6.212, -9.784], [-4.625, 6.183, -9.782], [-6.19, 8.897, -9.789], [1.533, 0.946, -9.792], [-3.031, 3.524, -9.799], [-3.116, 8.863, -9.729], [3.145, 3.577, -9.659], [0.053, 3.604, -9.663], [-4.616, 11.56, -7.893], [-1.531, 6.216, -7.882], [-6.166, 8.892, -7.883], [-4.616, 6.205, -7.879], [-7.686, 11.569, -7.889], [-3.054, 3.55, -7.893], [-3.091, 8.877, -7.861], [3.101, 3.562, -7.821], [0.02, 3.572, -7.822], [-3.073, 5.33, -7.267], [-6.151, 10.665, -7.27], [-3.081, 10.659, -7.267], [-1.544, 7.995, -7.262], [-4.63, 7.988, -7.268], [-9.203, 10.656, -7.237], [0.012, 5.356, -7.238], [-1.528, 2.68, -7.219], [1.555, 2.669, -7.217], [-6.152, 10.662, -5.36], [-4.621, 7.992, -5.359], [-3.078, 10.661, -5.359], [-3.074, 5.329, -5.358], [-1.538, 7.994, -5.356], [-1.536, 2.673, -5.338], [0.007, 5.342, -5.346], [0.013, 0.0, -5.346], [1.545, 2.664, -5.337], [1.546, 0.888, -4.714], [-6.154, 8.883, -4.729], [-4.613, 11.545, -4.723], [-4.615, 6.218, -4.728], [-3.079, 8.882, -4.731], [1.541, 6.225, -4.713], [-1.54, 6.221, -4.723], [3.086, 3.555, -4.715], [0.006, 3.561, -4.715], [1.538, 0.888, -2.831], [-6.153, 8.882, -2.831], [-4.615, 11.546, -2.831], [-4.615, 6.217, -2.831], [-3.077, 8.882, -2.831], [1.538, 6.217, -2.831], [-1.538, 6.217, -2.831], [3.077, 3.553, -2.831], [0.0, 3.553, -2.831], [0.0, 1.776, -2.204], [-7.692, 9.77, -2.204], [-6.153, 12.434, -2.204], [-1.538, 9.77, -2.204], [-4.615, 9.77, -2.204], [0.0, 7.105, -2.204], [-3.077, 7.105, -2.204], [1.538, 4.441, -2.204], [-1.538, 4.441, -2.204], [0.0, 1.776, -0.317], [-7.692, 9.77, -0.317], [-6.153, 12.434, -0.317], [-1.538, 9.77, -0.317], [-4.615, 9.77, -0.317], [0.0, 7.105, -0.317], [-3.077, 7.105, -0.317], [1.538, 4.441, -0.317], [-1.538, 4.441, -0.317], [-6.153, 10.658, 0.307], [-4.615, 7.993, 0.307], [-3.077, 10.658, 0.307], [-3.077, 5.329, 0.307], [-1.538, 7.993, 0.307], [-1.538, 2.664, 0.307], [0.0, 5.329, 0.307], [0.0, 0.0, 0.307], [1.538, 2.664, 0.307], [-6.153, 10.658, 2.2], [-4.615, 7.993, 2.2], [-3.077, 10.658, 2.2], [-3.077, 5.329, 2.2], [-1.538, 7.993, 2.2], [-1.538, 2.664, 2.2], [0.0, 5.329, 2.2], [0.0, 0.0, 2.2], [1.538, 2.664, 2.2], [0.0, 1.776, 2.831], [-7.692, 9.77, 2.831], [-6.153, 12.434, 2.831], [-1.538, 9.77, 2.831], [-4.615, 9.77, 2.831], [0.0, 7.105, 2.831], [-3.077, 7.105, 2.831], [1.538, 4.441, 2.831], [-1.538, 4.441, 2.831], [-0.002, 1.771, 4.727], [-7.693, 9.769, 4.717], [-6.158, 12.432, 4.716], [-1.533, 9.767, 4.713], [-4.614, 9.774, 4.713], [0.006, 7.102, 4.716], [-3.073, 7.106, 4.716], [1.537, 4.437, 4.72], [-1.536, 4.441, 4.722], [1.542, 0.881, 5.356], [-6.15, 8.879, 5.335], [-4.62, 11.55, 5.343], [-4.608, 6.21, 5.344], [-3.074, 8.885, 5.336], [1.542, 6.215, 5.347], [-1.535, 6.224, 5.352], [3.069, 3.544, 5.349], [-0.002, 3.551, 5.356], [-6.146, 8.877, 7.212], [-3.072, 8.894, 7.215], [-4.625, 11.562, 7.23], [-3.062, 3.545, 7.233], [-4.601, 6.204, 7.227], [-1.532, 6.239, 7.242], [3.062, 3.537, 7.24], [-0.005, 3.54, 7.249], [-7.694, 11.536, 7.251], [-4.601, 7.978, 7.819], [-3.084, 10.676, 7.821], [0.004, 5.345, 7.852], [-1.548, 2.641, 7.858], [4.605, 2.672, 7.87], [-6.132, 10.632, 7.871], [-3.051, 5.321, 7.866], [1.523, 2.646, 7.889], [-1.541, 8.029, 7.878], [-4.588, 7.892, 9.672], [-3.167, 10.738, 9.673], [-0.011, 5.463, 9.715], [-1.434, 2.488, 9.737], [-0.015, 0.292, 9.756], [-2.93, 5.286, 9.742], [-5.972, 10.503, 9.75], [1.28, 2.498, 9.78], [-1.581, 8.183, 9.776], [-0.148, 3.772, 11.167], [1.611, 6.14, 11.226], [-4.567, 11.787, 11.183], [-1.489, 6.425, 11.197], [-3.311, 9.04, 11.194], [-6.136, 8.572, 11.197], [-4.427, 6.188, 11.23], [-7.387, 11.388, 11.252], [2.735, 3.476, 11.305], [0.071, 0.449, 12.729], [-5.375, 10.104, 12.76], [-2.63, 5.238, 12.839], [-1.631, 8.99, 12.815], [1.18, 4.26, 12.942], [0.64, 2.321, 14.01], [-0.737, 4.741, 14.102], [-2.095, 7.122, 14.069], [-3.511, 9.513, 14.02], [-5.833, 8.221, 14.044], [-7.223, 10.613, 14.015], [-4.893, 11.922, 14.03], [-4.428, 5.827, 14.102], [1.574, 6.095, 14.149], [2.968, 3.662, 14.16], [-3.04, 11.399, 15.437], [-3.963, 7.669, 15.485], [-1.179, 2.891, 15.528], [2.466, 1.782, 15.462], [-0.284, 6.608, 15.539], [-4.419, 5.805, 16.887], [-0.722, 4.752, 16.932], [-7.21, 10.588, 16.8], [-3.507, 9.536, 16.805], [2.944, 3.671, 16.905], [-5.814, 8.194, 16.844], [-2.122, 7.142, 16.905], [0.646, 2.342, 16.828], [-4.904, 11.928, 16.783], [1.588, 6.085, 16.91], [-5.357, 10.074, 18.18], [-1.671, 8.997, 18.248], [1.104, 4.204, 18.278], [0.186, 0.459, 18.196], [-2.534, 5.3, 18.305]]}}, {"contact_face": "(111)", "contact_strains_percent": [4.5, 4.5], "area_angstrom2": 57.4, "formula": "C55P16Rh36Si64", "electron_barrier_eV": 0.71, "hole_barrier_eV": 2.2, "interface_energy_J_per_m2": 1.41, "rough_electron_barrier_at_the_opposite_face_eV": 1.42, "k_mesh": [4, 4, 1], "largest_force_eV_per_angstrom": 0.111, "relaxation_settled": true, "thickest_mixed_layer_angstrom": 1.8, "contact_atoms": 52, "contact_atoms_over_3.6_angstrom_from_the_semiconductors": 27, "structure_from_the_learned_potential": {"lattice_angstrom": [[6.153, 5.329, 0.0], [-7.692, 2.664, 0.0], [1.043, -3.278, 35.385]], "species": ["Rh", "Rh", "Rh", "Rh", "Rh", "Rh", "Rh", "Rh", "P", "P", "P", "P", "Rh", "Rh", "Rh", "Rh", "Si", "Si", "Si", "Si", "Si", "Si", "Si", "C", "C", "C", "C", "C", "C", "Si", "Si", "Si", "Si", "Si", "Si", "Si", "C", "C", "C", "C", "C", "C", "C", "Si", "Si", "Si", "Si", "Si", "Si", "Si", "C", "C", "C", "C", "C", "C", "C", "Si", "Si", "Si", "Si", "Si", "Si", "Si", "C", "C", "C", "C", "C", "C", "C", "Si", "Si", "Si", "Si", "Si", "Si", "Si", "C", "C", "C", "C", "C", "C", "C", "Si", "Si", "Si", "Si", "Si", "Si", "Si", "C", "C", "C", "C", "C", "C", "C", "Si", "Si", "Si", "Si", "Si", "Si", "Si", "C", "C", "C", "C", "C", "C", "C", "Si", "Si", "Si", "Si", "Si", "Si", "Si", "C", "C", "C", "C", "C", "C", "C", "Si", "Si", "Si", "Si", "Si", "Si", "Si", "Rh", "Rh", "Rh", "Rh", "Rh", "Rh", "Rh", "Si", "P", "P", "P", "P", "Rh", "Rh", "Rh", "Rh", "Rh", "Rh", "Rh", "Rh", "Rh", "P", "P", "P", "P", "Rh", "Rh", "Rh", "Rh", "Rh", "Rh", "Rh", "Rh", "P", "P", "P", "P"], "cartesian_positions_angstrom": [[1.957, 6.421, -15.484], [2.756, 2.472, -15.408], [-1.101, 3.835, -15.4], [5.872, 5.18, -15.269], [1.222, 4.212, -13.856], [-2.034, 1.658, -13.84], [-2.709, 5.567, -13.816], [-5.402, 2.935, -13.807], [1.924, 6.391, -13.19], [-1.024, 3.773, -13.126], [2.8, 2.434, -13.056], [5.69, 5.058, -12.974], [0.403, 1.864, -12.77], [-0.334, 6.084, -12.574], [3.389, 4.735, -12.345], [-3.117, 3.492, -11.952], [-1.29, 4.575, -10.75], [-2.98, 1.461, -10.725], [0.151, 1.751, -10.48], [0.067, 7.001, -10.417], [1.76, 4.381, -10.397], [4.631, 4.416, -10.319], [-4.276, 4.224, -10.014], [0.1, 3.561, -9.896], [-1.432, 0.898, -9.786], [-6.039, 3.469, -9.778], [1.643, 6.174, -9.765], [-1.521, 6.172, -9.753], [3.185, 3.436, -9.639], [0.009, 3.568, -7.954], [-1.529, 0.91, -7.905], [1.575, 6.218, -7.878], [-6.153, 3.523, -7.878], [-3.166, 3.605, -7.889], [-1.536, 6.197, -7.86], [3.093, 3.547, -7.792], [-1.56, 2.702, -7.33], [0.02, 5.326, -7.273], [-1.546, 7.99, -7.26], [1.521, 2.653, -7.26], [3.098, 5.341, -7.239], [-4.633, 2.644, -7.21], [-3.064, 5.339, -7.18], [-4.617, 2.658, -5.334], [-3.068, 5.328, -5.318], [-1.544, 2.678, -5.387], [0.008, 5.325, -5.364], [0.001, 0.002, -5.36], [1.528, 2.661, -5.358], [3.085, 5.336, -5.347], [-6.156, 3.554, -4.716], [3.072, 3.553, -4.716], [-3.076, 3.548, -4.714], [-1.527, 6.22, -4.714], [-1.533, 0.9, -4.73], [-0.006, 3.552, -4.73], [1.54, 6.21, -4.714], [-6.153, 3.553, -2.831], [3.077, 3.553, -2.831], [-3.077, 3.553, -2.831], [-1.538, 6.217, -2.831], [-1.538, 0.888, -2.831], [0.0, 3.553, -2.831], [1.538, 6.217, -2.831], [0.0, 1.776, -2.204], [1.538, 4.441, -2.204], [-4.615, 4.441, -2.204], [4.615, 4.441, -2.204], [-3.077, 1.776, -2.204], [-1.538, 4.441, -2.204], [0.0, 7.105, -2.204], [0.0, 1.776, -0.317], [1.538, 4.441, -0.317], [-4.615, 4.441, -0.317], [4.615, 4.441, -0.317], [-3.077, 1.776, -0.317], [-1.538, 4.441, -0.317], [0.0, 7.105, -0.317], [-4.615, 2.664, 0.307], [-3.077, 5.329, 0.307], [-1.538, 2.664, 0.307], [0.0, 5.329, 0.307], [0.0, 0.0, 0.307], [1.538, 2.664, 0.307], [3.077, 5.329, 0.307], [-4.615, 2.664, 2.2], [-3.077, 5.329, 2.2], [-1.538, 2.664, 2.2], [0.0, 5.329, 2.2], [0.0, 0.0, 2.2], [1.538, 2.664, 2.2], [3.077, 5.329, 2.2], [0.0, 1.776, 2.831], [1.538, 4.441, 2.831], [-4.615, 4.441, 2.831], [4.615, 4.441, 2.831], [-3.077, 1.776, 2.831], [-1.538, 4.441, 2.831], [0.0, 7.105, 2.831], [-0.001, 1.775, 4.711], [1.538, 4.44, 4.712], [-4.616, 4.438, 4.711], [4.616, 4.438, 4.711], [-3.076, 1.774, 4.711], [-1.539, 4.438, 4.709], [0.0, 7.103, 4.709], [-6.156, 3.549, 5.347], [3.077, 3.55, 5.347], [-3.076, 3.55, 5.351], [-1.536, 6.213, 5.348], [-1.538, 0.886, 5.351], [-0.003, 3.552, 5.351], [1.538, 6.218, 5.352], [-6.161, 3.546, 7.222], [-1.53, 6.208, 7.223], [-1.541, 0.881, 7.228], [3.076, 3.549, 7.222], [-0.004, 3.553, 7.229], [-3.074, 3.551, 7.229], [1.54, 6.223, 7.23], [1.534, 2.657, 7.842], [-3.071, 5.329, 7.858], [3.072, 5.327, 7.858], [-1.542, 7.978, 7.863], [-1.54, 2.656, 7.873], [-4.618, 2.677, 7.865], [0.012, 5.329, 7.876], [1.496, 2.668, 9.703], [-3.059, 5.364, 9.729], [3.06, 5.28, 9.73], [-1.597, 7.881, 9.731], [-1.53, 2.632, 9.751], [-4.639, 2.777, 9.737], [0.125, 5.356, 9.757], [3.034, 3.468, 11.157], [-3.051, 3.596, 11.198], [-1.56, 0.85, 11.187], [-0.038, 3.574, 11.176], [-1.462, 6.094, 11.213], [-6.306, 3.567, 11.213], [1.666, 6.389, 11.233], [-4.693, 2.886, 13.076], [0.097, 0.632, 13.199], [-0.874, 4.603, 13.191], [2.808, 2.901, 13.388], [2.953, 6.32, 13.273], [4.38, 4.687, 13.795], [1.437, 4.637, 13.638], [-1.32, 2.305, 13.652], [-0.291, 6.811, 13.911], [-3.081, 4.393, 13.998], [-0.001, 0.628, 15.557], [-3.987, 1.973, 15.243], [2.921, 3.168, 15.64], [-0.734, 4.454, 15.512], [3.86, 5.354, 16.22], [-0.029, 6.776, 16.25], [0.695, 2.755, 16.241], [-3.138, 4.045, 16.284], [-5.415, 3.609, 17.026], [-1.684, 2.267, 16.925], [-2.322, 6.273, 16.952], [1.529, 5.084, 16.949], [3.818, 5.392, 18.526], [-0.061, 6.737, 18.556], [0.658, 2.797, 18.509], [-3.073, 4.073, 18.554], [1.501, 4.991, 19.266], [-2.346, 6.295, 19.262], [-1.607, 2.307, 19.255], [-5.442, 3.614, 19.27]]}, "structure_relaxed_in_r2scan": {"lattice_angstrom": [[6.153, 5.329, 0.0], [-7.692, 2.664, 0.0], [1.065, -3.261, 35.322]], "species": ["Rh", "Rh", "Rh", "Rh", "Rh", "Rh", "Rh", "Rh", "P", "P", "P", "P", "Rh", "Rh", "Rh", "Rh", "Si", "Si", "Si", "Si", "Si", "Si", "Si", "C", "C", "C", "C", "C", "C", "Si", "Si", "Si", "Si", "Si", "Si", "Si", "C", "C", "C", "C", "C", "C", "C", "Si", "Si", "Si", "Si", "Si", "Si", "Si", "C", "C", "C", "C", "C", "C", "C", "Si", "Si", "Si", "Si", "Si", "Si", "Si", "C", "C", "C", "C", "C", "C", "C", "Si", "Si", "Si", "Si", "Si", "Si", "Si", "C", "C", "C", "C", "C", "C", "C", "Si", "Si", "Si", "Si", "Si", "Si", "Si", "C", "C", "C", "C", "C", "C", "C", "Si", "Si", "Si", "Si", "Si", "Si", "Si", "C", "C", "C", "C", "C", "C", "C", "Si", "Si", "Si", "Si", "Si", "Si", "Si", "C", "C", "C", "C", "C", "C", "C", "Si", "Si", "Si", "Si", "Si", "Si", "Si", "Rh", "Rh", "Rh", "Rh", "Rh", "Rh", "Rh", "Si", "P", "P", "P", "P", "Rh", "Rh", "Rh", "Rh", "Rh", "Rh", "Rh", "Rh", "Rh", "P", "P", "P", "P", "Rh", "Rh", "Rh", "Rh", "Rh", "Rh", "Rh", "Rh", "P", "P", "P", "P"], "cartesian_positions_angstrom": [[1.924, 6.439, -15.47], [2.747, 2.499, -15.415], [-1.099, 3.879, -15.39], [5.867, 5.186, -15.252], [1.232, 4.243, -13.832], [-2.012, 1.672, -13.847], [-2.724, 5.592, -13.789], [-5.439, 2.966, -13.804], [1.954, 6.456, -13.202], [-1.024, 3.813, -13.141], [2.769, 2.479, -13.105], [5.721, 5.091, -12.994], [0.387, 1.893, -12.755], [-0.323, 6.11, -12.595], [3.395, 4.766, -12.354], [-3.098, 3.47, -11.94], [-1.295, 4.551, -10.738], [-2.967, 1.438, -10.732], [0.16, 1.737, -10.465], [0.07, 6.975, -10.406], [1.785, 4.373, -10.384], [4.624, 4.414, -10.321], [-4.26, 4.204, -10.024], [0.113, 3.553, -9.896], [-1.417, 0.891, -9.774], [-6.026, 3.448, -9.777], [1.648, 6.161, -9.762], [-1.527, 6.157, -9.758], [3.197, 3.41, -9.632], [0.014, 3.563, -7.949], [-1.524, 0.908, -7.898], [1.573, 6.215, -7.876], [-6.151, 3.507, -7.875], [-3.17, 3.602, -7.885], [-1.544, 6.192, -7.858], [3.097, 3.535, -7.789], [-1.56, 2.7, -7.327], [0.018, 5.324, -7.272], [-1.545, 7.983, -7.251], [1.524, 2.642, -7.258], [3.097, 5.333, -7.24], [-4.631, 2.638, -7.2], [-3.064, 5.335, -7.168], [-4.619, 2.655, -5.332], [-3.07, 5.327, -5.315], [-1.546, 2.678, -5.386], [0.007, 5.324, -5.363], [-0.001, -0.003, -5.355], [1.527, 2.656, -5.357], [3.084, 5.333, -5.348], [-6.157, 3.55, -4.713], [3.07, 3.552, -4.714], [-3.077, 3.547, -4.709], [-1.528, 6.217, -4.709], [-1.535, 0.898, -4.728], [-0.006, 3.551, -4.728], [1.541, 6.209, -4.712], [-6.153, 3.553, -2.831], [3.077, 3.553, -2.831], [-3.077, 3.553, -2.831], [-1.538, 6.217, -2.831], [-1.538, 0.888, -2.831], [0.0, 3.553, -2.831], [1.538, 6.217, -2.831], [0.0, 1.776, -2.204], [1.538, 4.441, -2.204], [-4.615, 4.441, -2.204], [4.615, 4.441, -2.204], [-3.077, 1.776, -2.204], [-1.538, 4.441, -2.204], [0.0, 7.105, -2.204], [0.0, 1.776, -0.317], [1.538, 4.441, -0.317], [-4.615, 4.441, -0.317], [4.615, 4.441, -0.317], [-3.077, 1.776, -0.317], [-1.538, 4.441, -0.317], [0.0, 7.105, -0.317], [-4.615, 2.664, 0.307], [-3.077, 5.329, 0.307], [-1.538, 2.664, 0.307], [0.0, 5.329, 0.307], [0.0, 0.0, 0.307], [1.538, 2.664, 0.307], [3.077, 5.329, 0.307], [-4.615, 2.664, 2.2], [-3.077, 5.329, 2.2], [-1.538, 2.664, 2.2], [0.0, 5.329, 2.2], [0.0, 0.0, 2.2], [1.538, 2.664, 2.2], [3.077, 5.329, 2.2], [0.0, 1.776, 2.831], [1.538, 4.441, 2.831], [-4.615, 4.441, 2.831], [4.615, 4.441, 2.831], [-3.077, 1.776, 2.831], [-1.538, 4.441, 2.831], [0.0, 7.105, 2.831], [-0.001, 1.769, 4.717], [1.538, 4.436, 4.718], [-4.615, 4.431, 4.718], [4.618, 4.434, 4.718], [-3.075, 1.769, 4.719], [-1.54, 4.434, 4.714], [0.001, 7.097, 4.716], [-6.156, 3.54, 5.348], [3.078, 3.544, 5.344], [-3.075, 3.543, 5.352], [-1.534, 6.206, 5.348], [-1.538, 0.879, 5.354], [-0.004, 3.546, 5.345], [1.54, 6.213, 5.355], [-6.163, 3.531, 7.231], [-1.527, 6.195, 7.233], [-1.536, 0.867, 7.242], [3.079, 3.536, 7.223], [-0.004, 3.539, 7.226], [-3.072, 3.536, 7.238], [1.546, 6.21, 7.244], [1.53, 2.644, 7.825], [-3.07, 5.312, 7.848], [3.077, 5.308, 7.862], [-1.543, 7.961, 7.87], [-1.534, 2.643, 7.879], [-4.616, 2.667, 7.871], [0.017, 5.309, 7.869], [1.483, 2.649, 9.68], [-3.048, 5.342, 9.718], [3.081, 5.224, 9.741], [-1.615, 7.842, 9.754], [-1.509, 2.622, 9.765], [-4.661, 2.78, 9.751], [0.143, 5.307, 9.752], [3.026, 3.389, 11.15], [-3.027, 3.576, 11.218], [-1.592, 0.857, 11.22], [-0.008, 3.532, 11.216], [-1.436, 5.997, 11.2], [-6.345, 3.592, 11.238], [1.686, 6.377, 11.214], [-4.733, 3.003, 12.981], [0.088, 0.715, 13.195], [-0.87, 4.655, 13.151], [2.835, 3.065, 13.381], [2.902, 6.389, 13.22], [4.351, 4.792, 13.872], [1.426, 4.749, 13.742], [-1.402, 2.345, 13.609], [-0.345, 6.854, 13.869], [-3.1, 4.483, 13.963], [0.016, 0.698, 15.534], [-4.035, 2.087, 15.126], [2.918, 3.206, 15.652], [-0.745, 4.478, 15.486], [3.877, 5.39, 16.222], [-0.045, 6.831, 16.201], [0.688, 2.793, 16.183], [-3.138, 4.091, 16.247], [-5.4, 3.64, 17.004], [-1.727, 2.287, 16.865], [-2.31, 6.32, 16.889], [1.553, 5.177, 16.87], [3.83, 5.416, 18.506], [-0.071, 6.768, 18.518], [0.646, 2.858, 18.422], [-3.057, 4.131, 18.514], [1.498, 5.018, 19.201], [-2.333, 6.327, 19.205], [-1.586, 2.353, 19.2], [-5.438, 3.655, 19.226]]}}, {"contact_face": "(110)", "contact_strains_percent": [5.3, -3.2], "area_angstrom2": 65.6, "formula": "C72P19Rh43Si82", "electron_barrier_eV": 0.86, "hole_barrier_eV": 2.05, "interface_energy_J_per_m2": 1.58, "rough_electron_barrier_at_the_opposite_face_eV": 1.23, "k_mesh": [6, 2, 1], "largest_force_eV_per_angstrom": 0.058, "relaxation_settled": true, "thickest_mixed_layer_angstrom": 0.4, "contact_atoms": 62, "contact_atoms_over_3.6_angstrom_from_the_semiconductors": 39, "structure_from_the_learned_potential": {"lattice_angstrom": [[4.615, 2.664, 0.0], [-6.153, 10.658, 0.0], [-0.156, -2.178, 38.305]], "species": ["Rh", "Rh", "Rh", "P", "P", "Rh", "Rh", "Rh", "P", "P", "P", "P", "Rh", "Rh", "Rh", "Rh", "Rh", "Si", "Rh", "Rh", "Si", "Si", "Si", "Si", "Si", "Si", "Si", "Si", "C", "C", "C", "C", "C", "C", "C", "C", "Si", "Si", "Si", "Si", "Si", "Si", "Si", "Si", "C", "C", "C", "C", "C", "C", "C", "C", "Si", "Si", "Si", "Si", "Si", "Si", "Si", "Si", "C", "C", "C", "C", "C", "C", "C", "C", "Si", "Si", "Si", "Si", "Si", "Si", "Si", "Si", "C", "C", "C", "C", "C", "C", "C", "C", "Si", "Si", "Si", "Si", "Si", "Si", "Si", "Si", "C", "C", "C", "C", "C", "C", "C", "C", "Si", "Si", "Si", "Si", "Si", "Si", "Si", "Si", "C", "C", "C", "C", "C", "C", "C", "C", "Si", "Si", "Si", "Si", "Si", "Si", "Si", "Si", "C", "C", "C", "C", "C", "C", "C", "C", "Si", "Si", "Si", "Si", "Si", "Si", "Si", "Si", "C", "C", "C", "C", "C", "C", "C", "C", "Si", "Si", "Si", "Si", "Si", "Si", "Si", "Si", "C", "C", "C", "C", "C", "C", "C", "C", "Si", "Si", "Si", "Si", "Si", "Si", "Si", "Si", "Rh", "Rh", "Rh", "Rh", "Rh", "Rh", "Si", "P", "Rh", "Rh", "P", "Rh", "P", "Rh", "Rh", "P", "Rh", "P", "P", "P", "Rh", "Rh", "Rh", "Rh", "Rh", "Rh", "P", "P", "P", "Rh", "Rh", "Rh", "Rh", "Rh", "Rh", "P", "P", "P", "Rh", "Rh", "Rh", "Rh", "Rh", "Rh"], "cartesian_positions_angstrom": [[-1.116, 2.912, -14.955], [-0.924, 7.801, -14.896], [-2.955, 11.297, -14.891], [1.277, 6.754, -14.882], [3.397, 3.063, -14.874], [-3.245, 6.428, -14.801], [-5.295, 9.953, -14.787], [1.246, 4.29, -14.78], [-0.828, 10.187, -14.787], [0.024, 3.559, -13.085], [-2.022, 7.09, -12.969], [-4.116, 10.695, -12.962], [-2.167, 9.414, -12.953], [0.122, 6.263, -12.81], [2.371, 2.316, -12.81], [-0.133, 1.334, -12.77], [-1.966, 4.563, -12.764], [2.192, 4.834, -12.452], [0.518, 9.157, -12.201], [-1.065, 11.868, -12.188], [-1.574, 9.75, -10.555], [3.016, 1.855, -10.479], [0.036, 7.016, -10.478], [-0.024, 1.737, -10.414], [-1.583, 4.443, -10.414], [-4.595, 9.797, -10.294], [-3.044, 7.11, -10.296], [1.56, 4.454, -10.269], [-1.582, 11.538, -9.868], [-0.029, 8.849, -9.87], [-0.017, 3.544, -9.799], [-3.065, 8.89, -9.758], [-1.525, 6.216, -9.745], [1.542, 0.903, -9.746], [1.537, 6.226, -9.675], [3.081, 3.549, -9.675], [-0.004, 8.876, -7.92], [-1.548, 11.548, -7.919], [-0.01, 3.548, -7.878], [-3.064, 8.89, -7.867], [1.54, 0.9, -7.863], [-1.529, 6.214, -7.863], [1.536, 6.224, -7.826], [3.08, 3.549, -7.826], [-0.007, 10.656, -7.299], [-1.53, 7.998, -7.262], [-3.07, 10.664, -7.262], [-6.143, 10.642, -7.25], [1.528, 8.012, -7.25], [1.529, 2.666, -7.234], [-0.004, 5.322, -7.234], [3.08, 5.331, -7.222], [-4.617, 7.992, -5.372], [-3.072, 10.662, -5.356], [-3.081, 5.338, -5.351], [-1.534, 7.996, -5.356], [-1.534, 2.667, -5.337], [-0.002, 5.326, -5.344], [0.006, -0.008, -5.351], [1.534, 2.665, -5.344], [-1.534, 11.541, -4.724], [1.541, 0.885, -4.722], [-0.003, 8.888, -4.724], [-3.078, 8.881, -4.734], [1.536, 6.222, -4.72], [-1.54, 6.221, -4.722], [3.08, 3.549, -4.72], [0.001, 3.554, -4.709], [-1.538, 11.546, -2.831], [1.538, 0.888, -2.831], [0.0, 8.882, -2.831], [-3.077, 8.882, -2.831], [1.538, 6.217, -2.831], [-1.538, 6.217, -2.831], [3.077, 3.553, -2.831], [0.0, 3.553, -2.831], [-3.077, 12.434, -2.204], [0.0, 1.776, -2.204], [-1.538, 9.77, -2.204], [-4.615, 9.77, -2.204], [0.0, 7.105, -2.204], [-3.077, 7.105, -2.204], [1.538, 4.441, -2.204], [-1.538, 4.441, -2.204], [-3.077, 12.434, -0.317], [0.0, 1.776, -0.317], [-1.538, 9.77, -0.317], [-4.615, 9.77, -0.317], [0.0, 7.105, -0.317], [-3.077, 7.105, -0.317], [1.538, 4.441, -0.317], [-1.538, 4.441, -0.317], [-4.615, 7.993, 0.307], [-3.077, 10.658, 0.307], [-3.077, 5.329, 0.307], [-1.538, 7.993, 0.307], [-1.538, 2.664, 0.307], [0.0, 5.329, 0.307], [0.0, 0.0, 0.307], [1.538, 2.664, 0.307], [-4.615, 7.993, 2.2], [-3.077, 10.658, 2.2], [-3.077, 5.329, 2.2], [-1.538, 7.993, 2.2], [-1.538, 2.664, 2.2], [0.0, 5.329, 2.2], [0.0, 0.0, 2.2], [1.538, 2.664, 2.2], [-3.077, 12.434, 2.831], [0.0, 1.776, 2.831], [-1.538, 9.77, 2.831], [-4.615, 9.77, 2.831], [0.0, 7.105, 2.831], [-3.077, 7.105, 2.831], [1.538, 4.441, 2.831], [-1.538, 4.441, 2.831], [-3.076, 12.433, 4.714], [-0.001, 1.775, 4.714], [-1.533, 9.77, 4.716], [-4.611, 9.768, 4.712], [-0.002, 7.102, 4.722], [-3.074, 7.101, 4.718], [1.534, 4.439, 4.72], [-1.544, 4.438, 4.721], [-1.534, 11.548, 5.341], [1.537, 0.884, 5.339], [0.004, 8.878, 5.353], [-3.069, 8.878, 5.339], [1.532, 6.214, 5.361], [-1.539, 6.213, 5.36], [3.076, 3.552, 5.341], [-0.008, 3.551, 5.351], [-3.062, 8.88, 7.217], [3.07, 3.55, 7.22], [-4.619, 11.538, 7.219], [-1.533, 11.553, 7.222], [-0.015, 3.542, 7.236], [0.01, 8.881, 7.24], [1.528, 6.212, 7.25], [-1.536, 6.21, 7.248], [1.534, 2.658, 7.829], [-3.069, 10.654, 7.835], [-4.599, 8.004, 7.84], [3.055, 5.315, 7.879], [-1.528, 7.988, 7.876], [4.603, 2.671, 7.868], [-0.006, 5.313, 7.892], [-3.071, 5.325, 7.897], [1.523, 2.641, 9.695], [-3.049, 10.661, 9.714], [-4.583, 8.029, 9.721], [3.039, 5.295, 9.774], [-1.51, 8.011, 9.769], [4.595, 2.669, 9.771], [-0.015, 5.28, 9.789], [-3.079, 5.342, 9.796], [-4.594, 11.534, 10.322], [-1.519, 11.556, 10.337], [-0.03, 3.472, 10.363], [0.023, 8.933, 10.374], [-3.04, 8.905, 10.393], [1.51, 6.217, 10.428], [-1.522, 6.213, 10.437], [3.018, 3.528, 10.435], [1.582, 1.054, 12.178], [0.122, 3.047, 12.207], [-1.392, 11.295, 12.197], [-0.118, 9.314, 12.222], [1.322, 6.211, 12.296], [-2.851, 9.1, 12.28], [-1.352, 6.328, 12.309], [2.618, 3.388, 12.334], [-4.597, 9.856, 13.634], [0.134, 4.786, 13.699], [-0.061, 7.638, 13.726], [-2.86, 12.188, 13.726], [2.91, 5.28, 13.739], [-2.955, 7.284, 13.736], [-0.065, 0.889, 14.012], [-2.253, 4.989, 14.077], [-0.785, 10.529, 15.691], [1.032, 2.004, 15.741], [1.23, 4.417, 15.821], [-3.138, 9.187, 15.85], [-1.08, 8.19, 15.82], [-1.14, 5.824, 15.886], [1.356, 6.743, 15.888], [-2.948, 11.498, 15.924], [3.279, 3.343, 15.93], [-2.209, 4.955, 17.748], [-4.289, 8.458, 17.7], [-0.121, 1.417, 17.732], [2.34, 5.146, 17.805], [0.214, 8.697, 17.665], [-1.79, 12.227, 17.761], [-4.165, 10.929, 17.772], [-0.023, 3.855, 17.678], [-2.146, 7.412, 17.797], [-0.94, 8.056, 19.642], [-2.966, 11.584, 19.655], [1.127, 4.5, 19.633], [-1.043, 5.598, 19.642], [-3.136, 9.174, 19.657], [1.03, 2.092, 19.626], [3.342, 3.358, 19.65], [1.219, 6.955, 19.626], [-0.807, 10.434, 19.629], [-4.27, 8.448, 21.541], [-0.119, 1.415, 21.508], [-2.24, 4.948, 21.533], [0.209, 8.697, 21.588], [-1.768, 12.23, 21.539], [2.294, 5.204, 21.516], [-0.017, 3.82, 21.55], [-2.111, 7.362, 21.53], [-4.148, 10.96, 21.562]]}, "structure_relaxed_in_r2scan": {"lattice_angstrom": [[4.615, 2.664, 0.0], [-6.153, 10.658, 0.0], [-0.177, -2.189, 38.385]], "species": ["Rh", "Rh", "Rh", "P", "P", "Rh", "Rh", "Rh", "P", "P", "P", "P", "Rh", "Rh", "Rh", "Rh", "Rh", "Si", "Rh", "Rh", "Si", "Si", "Si", "Si", "Si", "Si", "Si", "Si", "C", "C", "C", "C", "C", "C", "C", "C", "Si", "Si", "Si", "Si", "Si", "Si", "Si", "Si", "C", "C", "C", "C", "C", "C", "C", "C", "Si", "Si", "Si", "Si", "Si", "Si", "Si", "Si", "C", "C", "C", "C", "C", "C", "C", "C", "Si", "Si", "Si", "Si", "Si", "Si", "Si", "Si", "C", "C", "C", "C", "C", "C", "C", "C", "Si", "Si", "Si", "Si", "Si", "Si", "Si", "Si", "C", "C", "C", "C", "C", "C", "C", "C", "Si", "Si", "Si", "Si", "Si", "Si", "Si", "Si", "C", "C", "C", "C", "C", "C", "C", "C", "Si", "Si", "Si", "Si", "Si", "Si", "Si", "Si", "C", "C", "C", "C", "C", "C", "C", "C", "Si", "Si", "Si", "Si", "Si", "Si", "Si", "Si", "C", "C", "C", "C", "C", "C", "C", "C", "Si", "Si", "Si", "Si", "Si", "Si", "Si", "Si", "C", "C", "C", "C", "C", "C", "C", "C", "Si", "Si", "Si", "Si", "Si", "Si", "Si", "Si", "Rh", "Rh", "Rh", "Rh", "Rh", "Rh", "Si", "P", "Rh", "Rh", "P", "Rh", "P", "Rh", "Rh", "P", "Rh", "P", "P", "P", "Rh", "Rh", "Rh", "Rh", "Rh", "Rh", "P", "P", "P", "Rh", "Rh", "Rh", "Rh", "Rh", "Rh", "P", "P", "P", "Rh", "Rh", "Rh", "Rh", "Rh", "Rh"], "cartesian_positions_angstrom": [[-1.055, 2.93, -14.99], [-0.889, 7.819, -14.911], [-2.918, 11.304, -14.923], [1.306, 6.751, -14.9], [3.422, 3.076, -14.894], [-3.193, 6.41, -14.844], [-5.274, 9.983, -14.821], [1.298, 4.318, -14.752], [-0.805, 10.193, -14.837], [0.023, 3.558, -13.093], [-2.0, 7.12, -12.998], [-4.067, 10.691, -12.993], [-2.121, 9.436, -12.922], [0.128, 6.29, -12.826], [2.424, 2.295, -12.832], [-0.1, 1.347, -12.791], [-1.95, 4.568, -12.792], [2.192, 4.82, -12.452], [0.572, 9.155, -12.248], [-1.032, 11.909, -12.23], [-1.585, 9.744, -10.534], [3.02, 1.86, -10.478], [0.041, 7.017, -10.477], [-0.026, 1.735, -10.425], [-1.587, 4.44, -10.426], [-4.615, 9.782, -10.295], [-3.068, 7.099, -10.3], [1.561, 4.457, -10.269], [-1.598, 11.533, -9.847], [-0.042, 8.838, -9.849], [-0.019, 3.543, -9.8], [-3.085, 8.877, -9.745], [-1.532, 6.216, -9.754], [1.541, 0.897, -9.754], [1.538, 6.225, -9.671], [3.081, 3.551, -9.672], [-0.011, 8.869, -7.908], [-1.556, 11.544, -7.908], [-0.014, 3.546, -7.886], [-3.073, 8.884, -7.862], [1.538, 0.898, -7.868], [-1.532, 6.214, -7.869], [1.534, 6.224, -7.83], [3.079, 3.547, -7.83], [-0.013, 10.652, -7.284], [-1.537, 7.994, -7.251], [-3.077, 10.66, -7.25], [-6.145, 10.644, -7.242], [1.529, 8.01, -7.242], [1.527, 2.664, -7.233], [-0.007, 5.321, -7.234], [3.076, 5.33, -7.219], [-4.623, 7.99, -5.368], [-3.077, 10.66, -5.353], [-3.082, 5.337, -5.351], [-1.537, 7.993, -5.353], [-1.537, 2.666, -5.34], [-0.005, 5.324, -5.346], [0.003, -0.008, -5.351], [1.531, 2.664, -5.346], [-1.538, 11.542, -4.72], [1.538, 0.886, -4.717], [-0.004, 8.885, -4.719], [-3.082, 8.879, -4.729], [1.534, 6.22, -4.717], [-1.541, 6.219, -4.717], [3.077, 3.548, -4.717], [-0.001, 3.553, -4.707], [-1.538, 11.546, -2.831], [1.538, 0.888, -2.831], [0.0, 8.882, -2.831], [-3.077, 8.882, -2.831], [1.538, 6.217, -2.831], [-1.538, 6.217, -2.831], [3.077, 3.553, -2.831], [0.0, 3.553, -2.831], [-3.077, 12.434, -2.204], [0.0, 1.776, -2.204], [-1.538, 9.77, -2.204], [-4.615, 9.77, -2.204], [0.0, 7.105, -2.204], [-3.077, 7.105, -2.204], [1.538, 4.441, -2.204], [-1.538, 4.441, -2.204], [-3.077, 12.434, -0.317], [0.0, 1.776, -0.317], [-1.538, 9.77, -0.317], [-4.615, 9.77, -0.317], [0.0, 7.105, -0.317], [-3.077, 7.105, -0.317], [1.538, 4.441, -0.317], [-1.538, 4.441, -0.317], [-4.615, 7.993, 0.307], [-3.077, 10.658, 0.307], [-3.077, 5.329, 0.307], [-1.538, 7.993, 0.307], [-1.538, 2.664, 0.307], [0.0, 5.329, 0.307], [0.0, 0.0, 0.307], [1.538, 2.664, 0.307], [-4.615, 7.993, 2.2], [-3.077, 10.658, 2.2], [-3.077, 5.329, 2.2], [-1.538, 7.993, 2.2], [-1.538, 2.664, 2.2], [0.0, 5.329, 2.2], [0.0, 0.0, 2.2], [1.538, 2.664, 2.2], [-3.077, 12.434, 2.831], [0.0, 1.776, 2.831], [-1.538, 9.77, 2.831], [-4.615, 9.77, 2.831], [0.0, 7.105, 2.831], [-3.077, 7.105, 2.831], [1.538, 4.441, 2.831], [-1.538, 4.441, 2.831], [-3.078, 12.435, 4.713], [-0.003, 1.777, 4.713], [-1.533, 9.772, 4.715], [-4.613, 9.771, 4.711], [-0.001, 7.105, 4.72], [-3.074, 7.104, 4.716], [1.534, 4.442, 4.719], [-1.543, 4.439, 4.718], [-1.536, 11.551, 5.34], [1.536, 0.887, 5.338], [0.005, 8.881, 5.349], [-3.07, 8.882, 5.335], [1.533, 6.219, 5.356], [-1.539, 6.215, 5.353], [3.075, 3.554, 5.34], [-0.007, 3.552, 5.346], [-3.064, 8.888, 7.213], [3.071, 3.554, 7.222], [-4.621, 11.544, 7.219], [-1.535, 11.561, 7.222], [-0.015, 3.547, 7.232], [0.012, 8.887, 7.235], [1.53, 6.215, 7.247], [-1.537, 6.213, 7.242], [1.533, 2.663, 7.825], [-3.071, 10.663, 7.831], [-4.602, 8.011, 7.833], [3.057, 5.319, 7.87], [-1.527, 7.995, 7.857], [4.606, 2.676, 7.871], [-0.007, 5.319, 7.877], [-3.072, 5.33, 7.891], [1.519, 2.648, 9.695], [-3.055, 10.67, 9.71], [-4.586, 8.036, 9.713], [3.039, 5.299, 9.77], [-1.515, 8.019, 9.745], [4.594, 2.675, 9.782], [-0.02, 5.291, 9.772], [-3.084, 5.349, 9.799], [-4.598, 11.544, 10.335], [-1.521, 11.557, 10.345], [-0.034, 3.488, 10.356], [0.013, 8.943, 10.367], [-3.04, 8.914, 10.367], [1.505, 6.213, 10.411], [-1.521, 6.228, 10.42], [3.018, 3.532, 10.426], [1.605, 1.056, 12.201], [0.129, 3.108, 12.208], [-1.411, 11.329, 12.21], [-0.15, 9.275, 12.224], [1.304, 6.149, 12.269], [-2.828, 9.077, 12.248], [-1.328, 6.371, 12.285], [2.599, 3.406, 12.321], [-4.556, 9.796, 13.589], [0.084, 4.843, 13.719], [-0.045, 7.614, 13.747], [-2.869, 12.216, 13.732], [2.916, 5.314, 13.699], [-2.983, 7.237, 13.663], [-0.007, 0.912, 14.01], [-2.255, 5.015, 14.161], [-0.779, 10.522, 15.746], [1.071, 1.991, 15.78], [1.211, 4.38, 15.841], [-3.116, 9.167, 15.897], [-1.044, 8.197, 15.86], [-1.136, 5.815, 15.951], [1.348, 6.731, 15.925], [-2.937, 11.482, 15.932], [3.292, 3.379, 15.908], [-2.214, 4.934, 17.802], [-4.275, 8.456, 17.749], [-0.131, 1.388, 17.748], [2.335, 5.129, 17.84], [0.236, 8.684, 17.698], [-1.795, 12.215, 17.777], [-4.158, 10.918, 17.791], [-0.028, 3.84, 17.699], [-2.136, 7.419, 17.85], [-0.934, 8.041, 19.691], [-2.974, 11.578, 19.69], [1.126, 4.483, 19.672], [-1.039, 5.563, 19.686], [-3.156, 9.188, 19.726], [1.022, 2.091, 19.634], [3.357, 3.337, 19.684], [1.214, 6.955, 19.675], [-0.796, 10.411, 19.663], [-4.278, 8.443, 21.594], [-0.111, 1.41, 21.535], [-2.226, 4.924, 21.589], [0.212, 8.689, 21.642], [-1.766, 12.206, 21.572], [2.288, 5.183, 21.55], [-0.003, 3.79, 21.613], [-2.103, 7.348, 21.565], [-4.163, 10.996, 21.622]]}}], "notes_on_the_results": {"notes": ["in 1 of its 3 cells the two crystals have mixed, so the interface isn't abrupt: the barrier there is that of the mixed layer found, and not of the contact's own crystal and face, and the interface energy includes the heat of that reaction, as far as this thin cell and short search let it go", "the search could add or remove atoms at the chemical potentials given, as if from a reservoir, and the interface energy includes what that gained; had the two crystals been their only source, with pure elements left over, the same cells would give 2.30 J/m², or less if those elements reacted in turn"]}, "run_times": ["structure search with the learned potential PET-MAD, 4 runs (126 to 221 atoms): 634 to 1,292 s each on 16 vCPUs (AMD EPYC, Intel Xeon).", "r²SCAN relaxation in our DFT code, 3 runs (171 to 221 atoms): 271 to 481 s each on 16 vCPUs (AMD EPYC, Intel Xeon).", "r²SCAN single point in our DFT code (221 atoms): 942 s on 16 vCPUs (AMD EPYC).", "r²SCAN single point in our DFT code, 2 runs (171 to 216 atoms): 177 to 467 s each on 16 vCPUs (AMD EPYC)."]}